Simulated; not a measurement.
{"material": "amorphous Y₀.₉Al₀.₁O₁.₅ on 4H-SiC", "family": "amorphous insulators on GaN and silicon carbide", "design": {"channel": "4H-SiC", "host": "Y", "guest": "Al", "share": 0.1, "nitrogen": 0}, "what": "one periodic stack of amorphous Y₀.₉Al₀.₁O₁.₅ and 4H-SiC(0001), with two interfaces", "formula": "Al4Y34C120H24O69Si120", "method": "Quenched from the melt with the learned potential PET-MAD, and partly relaxed in r²SCAN with the channel's inner planes held. The barriers use this stack's line-up, HSE06 edges for the channel, and dielectric-dependent PBE0 edges for the vibrating glass. The channel is two mirrored halves, whose backs are capped with hydrogen and face each other across a gap.", "check_against_measurements": {"summary": "Barriers for holes were compared with 18 photoemission values from three groups, mostly of simple oxides on GaN. A change of insulator within one group's values was 0.63 eV off, against 1.03 eV for predicting no change, but among the metal oxides alone it was hardly better than predicting no change. Barriers for electrons failed the same check (1.6 eV off, no better than no change), and oxynitrides, the interface's own dipole and the other properties are unchecked.", "properties": {"barrier for holes": {"bar": "missed, with an error in a change of 0.63 eV, where 0.5 was allowed and predicting no change gives 1.03", "least_change_taken_as_resolved": "0.65 eV"}}, "failed": {"barrier for electrons": "an error in a change of 1.63 eV, against a bar of 0.50 and 1.60 for predicting no change"}}, "known_limit": "Against 12 measured cases on GaN and SiC, ten of this method's conduction edges were within about 0.8 eV, as often high as low. MgO's was about 3 eV too low, and that of an oxide of Al and Ti 1.5 eV too high. So a change in the barrier for electrons between insulators was no better than predicting none.", "caveats": ["By our own rule, a cell is partly crystallised if its cations' strongest Bragg peak is over half a perfect crystal's. Glassy ones have 0.15 to 0.4 of it, and some lie between.", "The hybrid's gaps of these glasses can miss those of real films by about 2 eV either way. Silica's is 9.9 eV against a measured 8.9 (Afanas'ev and Stesmans, 2000), and MgO's barriers on GaN are 2.3 eV for holes and 0.1 for electrons, against a measured 1.2 and 2.8 (Supardan and colleagues, 2019)."], "quench_ps": 13.8, "partly_crystallised": false, "strongest_bragg_peak_of_the_cations": 0.235, "barriers_ev": {"electrons": -0.142, "holes": 2.848}, "r2scan_gap_at_one_k_point_ev": 2.488, "largest_force_left_ev_angstrom": 0.124, "structure_from_learned_potential": {"lattice_angstrom": [[9.228, 5.328, 0.0], [-9.228, 5.328, 0.0], [0.0, 0.0, 45.012]], "sites_fractional": [["Si", 0.9978, 0.4964, 0.6104], ["Si", 0.1661, 0.8337, 0.6107], ["Si", 0.9979, 0.0031, 0.6092], ["Si", 0.1773, 0.3369, 0.6089], ["Si", 0.3345, 0.6678, 0.611], ["Si", 0.3326, 0.1656, 0.6084], ["Si", 0.5017, 0.499, 0.6099], ["Si", 0.6646, 0.833, 0.6094], ["Si", 0.4991, 0.0032, 0.607], ["Si", 0.6661, 0.3303, 0.6082], ["Si", 0.8354, 0.6719, 0.6094], ["Si", 0.8343, 0.1669, 0.6074], ["C", 0.1658, 0.6659, 0.5967], ["C", 0.3302, 0.9989, 0.5947], ["C", 0.1675, 0.167, 0.5949], ["C", 0.3383, 0.5043, 0.5953], ["C", 0.4985, 0.8339, 0.5954], ["C", 0.4998, 0.3325, 0.5949], ["C", 0.6662, 0.6668, 0.5956], ["C", 0.8312, 0.9985, 0.5946], ["C", 0.6685, 0.1677, 0.5935], ["C", 0.8331, 0.5005, 0.5959], ["C", 0.002, 0.8369, 0.5956], ["C", 0.0052, 0.3342, 0.5957], ["Si", 0.1665, 0.6665, 0.5539], ["Si", 0.332, 0.9995, 0.5528], ["Si", 0.1667, 0.1666, 0.5529], ["Si", 0.3343, 0.5011, 0.5532], ["Si", 0.4994, 0.8329, 0.5532], ["Si", 0.4999, 0.3334, 0.5529], ["Si", 0.6663, 0.6665, 0.5533], ["Si", 0.8327, 0.9992, 0.5528], ["Si", 0.667, 0.167, 0.5522], ["Si", 0.8334, 0.5002, 0.5534], ["Si", 0.0006, 0.834, 0.5534], ["Si", 0.0014, 0.334, 0.5532], ["C", 0.1667, 0.5, 0.539], ["C", 0.3333, 0.8333, 0.539], ["C", 0.1667, 1.0, 0.539], ["C", 0.3333, 0.3333, 0.539], ["C", 0.5, 0.6667, 0.539], ["C", 0.5, 0.1667, 0.539], ["C", 0.6667, 0.5, 0.539], ["C", 0.8333, 0.8333, 0.539], ["C", 0.6667, 1.0, 0.539], ["C", 0.8333, 0.3333, 0.539], ["C", 0.0, 0.6667, 0.539], ["C", 0.0, 0.1667, 0.539], ["Si", 0.1667, 0.5, 0.4969], ["Si", 0.3333, 0.8333, 0.4969], ["Si", 0.1667, 1.0, 0.4969], ["Si", 0.3333, 0.3333, 0.4969], ["Si", 0.5, 0.6667, 0.4969], ["Si", 0.5, 0.1667, 0.4969], ["Si", 0.6667, 0.5, 0.4969], ["Si", 0.8333, 0.8333, 0.4969], ["Si", 0.6667, 1.0, 0.4969], ["Si", 0.8333, 0.3333, 0.4969], ["Si", 0.0, 0.6667, 0.4969], ["Si", 0.0, 0.1667, 0.4969], ["C", 0.1667, 0.6667, 0.4829], ["C", 0.3333, 0.0, 0.4829], ["C", 0.1667, 0.1667, 0.4829], ["C", 0.3333, 0.5, 0.4829], ["C", 0.5, 0.8333, 0.4829], ["C", 0.5, 0.3333, 0.4829], ["C", 0.6667, 0.6667, 0.4829], ["C", 0.8333, 0.0, 0.4829], ["C", 0.6667, 0.1667, 0.4829], ["C", 0.8333, 0.5, 0.4829], ["C", 0.0, 0.8333, 0.4829], ["C", 0.0, 0.3333, 0.4829], ["Si", 0.1667, 0.6667, 0.441], ["Si", 0.3333, 0.0, 0.441], ["Si", 0.1667, 0.1667, 0.441], ["Si", 0.3333, 0.5, 0.441], ["Si", 0.5, 0.8333, 0.441], ["Si", 0.5, 0.3333, 0.441], ["Si", 0.6667, 0.6667, 0.441], ["Si", 0.8333, 0.0, 0.441], ["Si", 0.6667, 0.1667, 0.441], ["Si", 0.8333, 0.5, 0.441], ["Si", 0.0, 0.8333, 0.441], ["Si", 0.0, 0.3333, 0.441], ["C", 1.0, 0.5, 0.4271], ["C", 0.1667, 0.8333, 0.4271], ["C", 0.0, 0.0, 0.4271], ["C", 0.1667, 0.3333, 0.4271], ["C", 0.3333, 0.6667, 0.4271], ["C", 0.3333, 0.1667, 0.4271], ["C", 0.5, 0.5, 0.4271], ["C", 0.6667, 0.8333, 0.4271], ["C", 0.5, 1.0, 0.4271], ["C", 0.6667, 0.3333, 0.4271], ["C", 0.8333, 0.6667, 0.4271], ["C", 0.8333, 0.1667, 0.4271], ["Si", 1.0, 0.5, 0.3851], ["Si", 0.1667, 0.8333, 0.3851], ["Si", 0.0, 0.0, 0.3851], ["Si", 0.1667, 0.3333, 0.3851], ["Si", 0.3333, 0.6667, 0.3851], ["Si", 0.3333, 0.1667, 0.3851], ["Si", 0.5, 0.5, 0.3851], ["Si", 0.6667, 0.8333, 0.3851], ["Si", 0.5, 1.0, 0.3851], ["Si", 0.6667, 0.3333, 0.3851], ["Si", 0.8333, 0.6667, 0.3851], ["Si", 0.8333, 0.1667, 0.3851], ["C", 0.1667, 0.6667, 0.3711], ["C", 0.3333, 0.0, 0.3711], ["C", 0.1667, 0.1667, 0.3711], ["C", 0.3333, 0.5, 0.3711], ["C", 0.5, 0.8333, 0.3711], ["C", 0.5, 0.3333, 0.3711], ["C", 0.6667, 0.6667, 0.3711], ["C", 0.8333, 0.0, 0.3711], ["C", 0.6667, 0.1667, 0.3711], ["C", 0.8333, 0.5, 0.3711], ["C", 0.0, 0.8333, 0.3711], ["C", 0.0, 0.3333, 0.3711], ["H", 0.1667, 0.6667, 0.3473], ["H", 0.3333, 0.0, 0.3473], ["H", 0.1667, 0.1667, 0.3473], ["H", 0.3333, 0.5, 0.3473], ["H", 0.5, 0.8333, 0.3473], ["H", 0.5, 0.3333, 0.3473], ["H", 0.6667, 0.6667, 0.3473], ["H", 0.8333, 0.0, 0.3473], ["H", 0.6667, 0.1667, 0.3473], ["H", 0.8333, 0.5, 0.3473], ["H", 0.0, 0.8333, 0.3473], ["H", 0.0, 0.3333, 0.3473], ["Si", 0.9993, 0.5027, 0.0002], ["Si", 0.1679, 0.8362, 0.9972], ["Si", 0.0002, 0.002, 0.9998], ["Si", 0.1653, 0.3391, 0.0011], ["Si", 0.3346, 0.6668, 0.9988], ["Si", 0.3345, 0.1649, 0.0017], ["Si", 0.4977, 0.4947, 0.9999], ["Si", 0.6693, 0.8359, 0.9994], ["Si", 0.5026, 0.0002, 0.9989], ["Si", 0.665, 0.3319, 0.0008], ["Si", 0.8355, 0.6698, 0.9976], ["Si", 0.8344, 0.1729, 0.0001], ["C", 0.1686, 0.6695, 0.0125], ["C", 0.3337, 0.9975, 0.0137], ["C", 0.1665, 0.1693, 0.0136], ["C", 0.3347, 0.502, 0.0142], ["C", 0.5013, 0.8326, 0.013], ["C", 0.4998, 0.3325, 0.0149], ["C", 0.6672, 0.6668, 0.0123], ["C", 0.8339, 0.0028, 0.0134], ["C", 0.6668, 0.1672, 0.0144], ["C", 0.8324, 0.5027, 0.0133], ["C", 0.0007, 0.8348, 0.0128], ["C", 0.9994, 0.3372, 0.0147], ["Si", 0.1674, 0.6677, 0.0552], ["Si", 0.3332, 0.9989, 0.0556], ["Si", 0.1664, 0.1669, 0.0559], ["Si", 0.3337, 0.5007, 0.056], ["Si", 0.5001, 0.8331, 0.0555], ["Si", 0.5001, 0.3332, 0.0564], ["Si", 0.6671, 0.6668, 0.0553], ["Si", 0.8332, 0.0003, 0.0557], ["Si", 0.6665, 0.1666, 0.056], ["Si", 0.8332, 0.5009, 0.0556], ["Si", 0.0002, 0.8333, 0.0552], ["Si", 0.9997, 0.3341, 0.0563], ["C", 0.1667, 0.5, 0.0698], ["C", 0.3333, 0.8333, 0.0698], ["C", 0.1667, 1.0, 0.0698], ["C", 0.3333, 0.3333, 0.0698], ["C", 0.5, 0.6667, 0.0698], ["C", 0.5, 0.1667, 0.0698], ["C", 0.6667, 0.5, 0.0698], ["C", 0.8333, 0.8333, 0.0698], ["C", 0.6667, 1.0, 0.0698], ["C", 0.8333, 0.3333, 0.0698], ["C", 0.0, 0.6667, 0.0698], ["C", 0.0, 0.1667, 0.0698], ["Si", 0.1667, 0.5, 0.1119], ["Si", 0.3333, 0.8333, 0.1119], ["Si", 0.1667, 1.0, 0.1119], ["Si", 0.3333, 0.3333, 0.1119], ["Si", 0.5, 0.6667, 0.1119], ["Si", 0.5, 0.1667, 0.1119], ["Si", 0.6667, 0.5, 0.1119], ["Si", 0.8333, 0.8333, 0.1119], ["Si", 0.6667, 1.0, 0.1119], ["Si", 0.8333, 0.3333, 0.1119], ["Si", 0.0, 0.6667, 0.1119], ["Si", 0.0, 0.1667, 0.1119], ["C", 0.1667, 0.6667, 0.1259], ["C", 0.3333, 0.0, 0.1259], ["C", 0.1667, 0.1667, 0.1259], ["C", 0.3333, 0.5, 0.1259], ["C", 0.5, 0.8333, 0.1259], ["C", 0.5, 0.3333, 0.1259], ["C", 0.6667, 0.6667, 0.1259], ["C", 0.8333, 0.0, 0.1259], ["C", 0.6667, 0.1667, 0.1259], ["C", 0.8333, 0.5, 0.1259], ["C", 0.0, 0.8333, 0.1259], ["C", 0.0, 0.3333, 0.1259], ["Si", 0.1667, 0.6667, 0.1678], ["Si", 0.3333, 0.0, 0.1678], ["Si", 0.1667, 0.1667, 0.1678], ["Si", 0.3333, 0.5, 0.1678], ["Si", 0.5, 0.8333, 0.1678], ["Si", 0.5, 0.3333, 0.1678], ["Si", 0.6667, 0.6667, 0.1678], ["Si", 0.8333, 0.0, 0.1678], ["Si", 0.6667, 0.1667, 0.1678], ["Si", 0.8333, 0.5, 0.1678], ["Si", 0.0, 0.8333, 0.1678], ["Si", 0.0, 0.3333, 0.1678], ["C", 1.0, 0.5, 0.1817], ["C", 0.1667, 0.8333, 0.1817], ["C", 0.0, 0.0, 0.1817], ["C", 0.1667, 0.3333, 0.1817], ["C", 0.3333, 0.6667, 0.1817], ["C", 0.3333, 0.1667, 0.1817], ["C", 0.5, 0.5, 0.1817], ["C", 0.6667, 0.8333, 0.1817], ["C", 0.5, 1.0, 0.1817], ["C", 0.6667, 0.3333, 0.1817], ["C", 0.8333, 0.6667, 0.1817], ["C", 0.8333, 0.1667, 0.1817], ["Si", 1.0, 0.5, 0.2237], ["Si", 0.1667, 0.8333, 0.2237], ["Si", 0.0, 0.0, 0.2237], ["Si", 0.1667, 0.3333, 0.2237], ["Si", 0.3333, 0.6667, 0.2237], ["Si", 0.3333, 0.1667, 0.2237], ["Si", 0.5, 0.5, 0.2237], ["Si", 0.6667, 0.8333, 0.2237], ["Si", 0.5, 1.0, 0.2237], ["Si", 0.6667, 0.3333, 0.2237], ["Si", 0.8333, 0.6667, 0.2237], ["Si", 0.8333, 0.1667, 0.2237], ["C", 0.1667, 0.6667, 0.2378], ["C", 0.3333, 0.0, 0.2378], ["C", 0.1667, 0.1667, 0.2378], ["C", 0.3333, 0.5, 0.2378], ["C", 0.5, 0.8333, 0.2378], ["C", 0.5, 0.3333, 0.2378], ["C", 0.6667, 0.6667, 0.2378], ["C", 0.8333, 0.0, 0.2378], ["C", 0.6667, 0.1667, 0.2378], ["C", 0.8333, 0.5, 0.2378], ["C", 0.0, 0.8333, 0.2378], ["C", 0.0, 0.3333, 0.2378], ["H", 0.1667, 0.6667, 0.2615], ["H", 0.3333, 0.0, 0.2615], ["H", 0.1667, 0.1667, 0.2615], ["H", 0.3333, 0.5, 0.2615], ["H", 0.5, 0.8333, 0.2615], ["H", 0.5, 0.3333, 0.2615], ["H", 0.6667, 0.6667, 0.2615], ["H", 0.8333, 0.0, 0.2615], ["H", 0.6667, 0.1667, 0.2615], ["H", 0.8333, 0.5, 0.2615], ["H", 0.0, 0.8333, 0.2615], ["H", 0.0, 0.3333, 0.2615], ["O", 0.1615, 0.3527, 0.9649], ["Y", 0.0171, 0.2456, 0.6745], ["O", 0.2537, 0.2475, 0.852], ["Y", 0.3386, 0.5082, 0.8645], ["O", 0.6873, 0.8949, 0.7912], ["O", 0.2195, 0.3806, 0.9039], ["O", 0.0299, 0.7325, 0.7765], ["Y", 0.053, 0.9139, 0.6789], ["O", 0.5005, 0.0254, 0.6427], ["Y", 0.8131, 0.0316, 0.9334], ["O", 0.6552, 0.3152, 0.6449], ["O", 0.9549, 0.4279, 0.7815], ["O", 0.0517, 0.4189, 0.7076], ["O", 0.2423, 0.6495, 0.8891], ["Y", 0.6618, 0.0122, 0.6731], ["O", 0.9651, 0.0724, 0.8349], ["O", 0.6531, 0.8315, 0.6459], ["O", 0.3471, 0.1912, 0.9069], ["Y", 0.3449, 0.8659, 0.8668], ["Y", 0.3762, 0.2621, 0.8087], ["O", 0.4894, 0.4821, 0.9635], ["O", 0.7887, 0.0776, 0.8846], ["O", 0.8004, 0.7644, 0.8417], ["Y", 0.5157, 0.6622, 0.6803], ["O", 0.8371, 0.1275, 0.7054], ["O", 0.5083, 0.0327, 0.8949], ["Al", 0.3107, 0.1365, 0.8706], ["O", 0.2059, 0.3384, 0.6452], ["O", 0.6471, 0.084, 0.7545], ["Y", 0.8185, 0.4765, 0.9334], ["O", 0.1654, 0.8346, 0.6477], ["O", 0.1348, 0.7378, 0.8357], ["O", 0.9394, 0.9148, 0.7272], ["O", 0.5006, 0.4937, 0.8314], ["O", 0.7966, 0.4559, 0.8427], ["O", 0.5651, 0.2653, 0.7883], ["Y", 0.7696, 0.9647, 0.7438], ["Y", 0.8716, 0.689, 0.7376], ["Y", 0.9636, 0.2444, 0.806], ["O", 0.9878, 0.4823, 0.6469], ["O", 0.5112, 0.0023, 0.9633], ["Y", 0.8527, 0.2968, 0.7364], ["O", 0.1043, 0.4237, 0.8394], ["Al", 0.1903, 0.9028, 0.7709], ["O", 0.5428, 0.6251, 0.8911], ["O", 0.9086, 0.6567, 0.8978], ["O", 0.335, 0.8738, 0.7796], ["Y", 0.0308, 0.2141, 0.8755], ["Y", 0.2453, 0.487, 0.7359], ["O", 0.9804, 0.6864, 0.6969], ["Y", 0.4271, 0.9212, 0.7294], ["Y", 0.5469, 0.6619, 0.7972], ["O", 0.9945, 0.0156, 0.6454], ["Y", 0.4956, 0.1554, 0.934], ["O", 0.5919, 0.8533, 0.7111], ["O", 0.2971, 0.6928, 0.7152], ["O", 0.7474, 0.1529, 0.8265], ["O", 0.171, 0.1706, 0.6939], ["Y", 0.5344, 0.4084, 0.7334], ["O", 0.1598, 0.8388, 0.9608], ["O", 0.8395, 0.6841, 0.6454], ["Al", 0.3404, 0.3181, 0.6715], ["O", 0.9814, 0.1842, 0.7602], ["Y", 0.7281, 0.9292, 0.8443], ["O", 0.4809, 0.8146, 0.837], ["Y", 0.5133, 0.6519, 0.9377], ["O", 0.8407, 0.1843, 0.964], ["O", 0.3369, 0.1612, 0.9657], ["O", 0.9439, 0.388, 0.9017], ["O", 0.4973, 0.4878, 0.6468], ["O", 0.3367, 0.6574, 0.9617], ["Y", 0.0363, 0.8977, 0.8333], ["O", 0.2319, 0.9686, 0.7345], ["O", 0.6759, 0.8386, 0.9617], ["O", 0.3306, 0.3252, 0.7611], ["O", 0.8341, 0.1659, 0.6436], ["O", 0.6586, 0.3275, 0.9645], ["Y", 0.1674, 0.6378, 0.797], ["O", 0.3301, 0.5902, 0.7797], ["Y", 0.0141, 0.5532, 0.8667], ["Y", 0.1442, 0.1223, 0.7421], ["O", 0.3359, 0.6664, 0.6478], ["O", 0.1738, 0.9504, 0.8731], ["O", 0.7601, 0.4353, 0.7313], ["O", 0.3651, 0.454, 0.7018], ["O", 0.4935, 0.3078, 0.6894], ["Y", 0.2049, 0.2124, 0.9375], ["O", 0.1785, 0.0343, 0.7928], ["O", 0.6509, 0.3613, 0.8999], ["O", 0.3413, 0.1705, 0.6457], ["O", 0.0119, 0.0563, 0.9093], ["O", 0.6719, 0.6128, 0.7061], ["Y", 0.0194, 0.8496, 0.9287], ["O", 0.5204, 0.0792, 0.6956], ["O", 0.9954, 0.5045, 0.9637], ["O", 0.9989, 0.0066, 0.9629], ["Al", 0.4953, 0.1713, 0.6654], ["Y", 0.756, 0.5078, 0.6757], ["Y", 0.6904, 0.5621, 0.8688], ["O", 0.8427, 0.6735, 0.9604], ["Y", 0.5541, 0.0434, 0.7983], ["O", 0.4362, 0.1285, 0.8437], ["Y", 0.7669, 0.4594, 0.7949], ["Y", 0.1481, 0.505, 0.9316], ["O", 0.676, 0.5862, 0.7716], ["Y", 0.6808, 0.2147, 0.8703], ["Y", 0.1478, 0.6418, 0.6773]]}, "structure_after_r2scan": {"lattice_angstrom": [[9.228, 5.328, 0.0], [-9.228, 5.328, 0.0], [0.0, 0.0, 45.012]], "sites_fractional": [["Si", 0.9958, 0.4969, 0.6106], ["Si", 0.1666, 0.8336, 0.6104], ["Si", 0.9978, 0.0031, 0.6092], ["Si", 0.1761, 0.3366, 0.6089], ["Si", 0.335, 0.6677, 0.6109], ["Si", 0.332, 0.1652, 0.6082], ["Si", 0.5001, 0.4976, 0.6093], ["Si", 0.6651, 0.8337, 0.6089], ["Si", 0.4988, 0.0031, 0.6069], ["Si", 0.6651, 0.3298, 0.6081], ["Si", 0.8339, 0.6715, 0.6095], ["Si", 0.8332, 0.1665, 0.6076], ["C", 0.1655, 0.6654, 0.5969], ["C", 0.3302, 0.9989, 0.5946], ["C", 0.167, 0.167, 0.5949], ["C", 0.337, 0.5036, 0.5951], ["C", 0.4985, 0.8343, 0.5954], ["C", 0.4992, 0.3317, 0.5947], ["C", 0.6654, 0.6666, 0.5955], ["C", 0.8316, 0.9992, 0.5946], ["C", 0.6681, 0.1674, 0.5936], ["C", 0.8318, 0.5005, 0.5959], ["C", 0.0015, 0.8364, 0.5958], ["C", 0.0039, 0.3344, 0.5961], ["Si", 0.1664, 0.6663, 0.5539], ["Si", 0.332, 0.9994, 0.5528], ["Si", 0.1667, 0.1665, 0.5529], ["Si", 0.3341, 0.501, 0.5532], ["Si", 0.4994, 0.833, 0.5532], ["Si", 0.4998, 0.3331, 0.5528], ["Si", 0.6662, 0.6665, 0.5533], ["Si", 0.8328, 0.9994, 0.5528], ["Si", 0.6671, 0.1668, 0.5523], ["Si", 0.8331, 0.5001, 0.5534], ["Si", 0.0005, 0.834, 0.5534], ["Si", 0.0012, 0.3339, 0.5534], ["C", 0.1667, 0.5, 0.539], ["C", 0.3333, 0.8333, 0.539], ["C", 0.1667, 1.0, 0.539], ["C", 0.3333, 0.3333, 0.539], ["C", 0.5, 0.6667, 0.539], ["C", 0.5, 0.1667, 0.539], ["C", 0.6667, 0.5, 0.539], ["C", 0.8333, 0.8333, 0.539], ["C", 0.6667, 1.0, 0.539], ["C", 0.8333, 0.3333, 0.539], ["C", 0.0, 0.6667, 0.539], ["C", 0.0, 0.1667, 0.539], ["Si", 0.1667, 0.5, 0.4969], ["Si", 0.3333, 0.8333, 0.4969], ["Si", 0.1667, 1.0, 0.4969], ["Si", 0.3333, 0.3333, 0.4969], ["Si", 0.5, 0.6667, 0.4969], ["Si", 0.5, 0.1667, 0.4969], ["Si", 0.6667, 0.5, 0.4969], ["Si", 0.8333, 0.8333, 0.4969], ["Si", 0.6667, 1.0, 0.4969], ["Si", 0.8333, 0.3333, 0.4969], ["Si", 0.0, 0.6667, 0.4969], ["Si", 0.0, 0.1667, 0.4969], ["C", 0.1667, 0.6667, 0.4829], ["C", 0.3333, 0.0, 0.4829], ["C", 0.1667, 0.1667, 0.4829], ["C", 0.3333, 0.5, 0.4829], ["C", 0.5, 0.8333, 0.4829], ["C", 0.5, 0.3333, 0.4829], ["C", 0.6667, 0.6667, 0.4829], ["C", 0.8333, 0.0, 0.4829], ["C", 0.6667, 0.1667, 0.4829], ["C", 0.8333, 0.5, 0.4829], ["C", 0.0, 0.8333, 0.4829], ["C", 0.0, 0.3333, 0.4829], ["Si", 0.1667, 0.6667, 0.441], ["Si", 0.3333, 0.0, 0.441], ["Si", 0.1667, 0.1667, 0.441], ["Si", 0.3333, 0.5, 0.441], ["Si", 0.5, 0.8333, 0.441], ["Si", 0.5, 0.3333, 0.441], ["Si", 0.6667, 0.6667, 0.441], ["Si", 0.8333, 0.0, 0.441], ["Si", 0.6667, 0.1667, 0.441], ["Si", 0.8333, 0.5, 0.441], ["Si", 0.0, 0.8333, 0.441], ["Si", 0.0, 0.3333, 0.441], ["C", 1.0, 0.5, 0.4271], ["C", 0.1667, 0.8333, 0.4271], ["C", 0.0, 0.0, 0.4271], ["C", 0.1667, 0.3333, 0.4271], ["C", 0.3333, 0.6667, 0.4271], ["C", 0.3333, 0.1667, 0.4271], ["C", 0.5, 0.5, 0.4271], ["C", 0.6667, 0.8333, 0.4271], ["C", 0.5, 1.0, 0.4271], ["C", 0.6667, 0.3333, 0.4271], ["C", 0.8333, 0.6667, 0.4271], ["C", 0.8333, 0.1667, 0.4271], ["Si", 1.0, 0.5, 0.3851], ["Si", 0.1667, 0.8333, 0.3851], ["Si", 0.0, 0.0, 0.3851], ["Si", 0.1667, 0.3333, 0.3851], ["Si", 0.3333, 0.6667, 0.3851], ["Si", 0.3333, 0.1667, 0.3851], ["Si", 0.5, 0.5, 0.3851], ["Si", 0.6667, 0.8333, 0.3851], ["Si", 0.5, 1.0, 0.3851], ["Si", 0.6667, 0.3333, 0.3851], ["Si", 0.8333, 0.6667, 0.3851], ["Si", 0.8333, 0.1667, 0.3851], ["C", 0.1667, 0.6667, 0.3711], ["C", 0.3333, 0.0, 0.3711], ["C", 0.1667, 0.1667, 0.3711], ["C", 0.3333, 0.5, 0.3711], ["C", 0.5, 0.8333, 0.3711], ["C", 0.5, 0.3333, 0.3711], ["C", 0.6667, 0.6667, 0.3711], ["C", 0.8333, 0.0, 0.3711], ["C", 0.6667, 0.1667, 0.3711], ["C", 0.8333, 0.5, 0.3711], ["C", 0.0, 0.8333, 0.3711], ["C", 0.0, 0.3333, 0.3711], ["H", 0.1667, 0.6667, 0.3473], ["H", 0.3333, 0.0, 0.3473], ["H", 0.1667, 0.1667, 0.3473], ["H", 0.3333, 0.5, 0.3473], ["H", 0.5, 0.8333, 0.3473], ["H", 0.5, 0.3333, 0.3473], ["H", 0.6667, 0.6667, 0.3473], ["H", 0.8333, 0.0, 0.3473], ["H", 0.6667, 0.1667, 0.3473], ["H", 0.8333, 0.5, 0.3473], ["H", 0.0, 0.8333, 0.3473], ["H", 0.0, 0.3333, 0.3473], ["Si", 0.9991, 0.5008, 0.0003], ["Si", 0.1678, 0.8347, 0.9979], ["Si", 0.9998, 0.0005, 0.0], ["Si", 0.1651, 0.3359, 0.001], ["Si", 0.3331, 0.6645, 0.999], ["Si", 0.3351, 0.164, 0.0015], ["Si", 0.4975, 0.4941, 0.0001], ["Si", 0.6687, 0.8344, 0.9995], ["Si", 0.5014, 0.9979, 0.999], ["Si", 0.6634, 0.3291, 0.0007], ["Si", 0.8339, 0.6668, 0.9982], ["Si", 0.8335, 0.1709, 1.0], ["C", 0.1677, 0.6679, 0.0127], ["C", 0.3337, 0.9969, 0.0138], ["C", 0.1668, 0.1673, 0.0135], ["C", 0.3336, 0.4998, 0.0141], ["C", 0.5004, 0.8308, 0.013], ["C", 0.4996, 0.3316, 0.0148], ["C", 0.6667, 0.6657, 0.0125], ["C", 0.8334, 0.0014, 0.0133], ["C", 0.666, 0.1651, 0.0143], ["C", 0.8316, 0.4999, 0.0132], ["C", 0.9999, 0.833, 0.0129], ["C", 0.9993, 0.335, 0.0145], ["Si", 0.1673, 0.6673, 0.0553], ["Si", 0.3333, 0.9988, 0.0556], ["Si", 0.1665, 0.1667, 0.0558], ["Si", 0.3334, 0.5002, 0.0559], ["Si", 0.4999, 0.8327, 0.0554], ["Si", 0.5, 0.333, 0.0563], ["Si", 0.6669, 0.6666, 0.0553], ["Si", 0.833, 0.0001, 0.0557], ["Si", 0.6664, 0.1662, 0.0559], ["Si", 0.8329, 0.5002, 0.0556], ["Si", 1.0, 0.833, 0.0553], ["Si", 0.9996, 0.3337, 0.0561], ["C", 0.1667, 0.5, 0.0698], ["C", 0.3333, 0.8333, 0.0698], ["C", 0.1667, 1.0, 0.0698], ["C", 0.3333, 0.3333, 0.0698], ["C", 0.5, 0.6667, 0.0698], ["C", 0.5, 0.1667, 0.0698], ["C", 0.6667, 0.5, 0.0698], ["C", 0.8333, 0.8333, 0.0698], ["C", 0.6667, 1.0, 0.0698], ["C", 0.8333, 0.3333, 0.0698], ["C", 0.0, 0.6667, 0.0698], ["C", 0.0, 0.1667, 0.0698], ["Si", 0.1667, 0.5, 0.1119], ["Si", 0.3333, 0.8333, 0.1119], ["Si", 0.1667, 1.0, 0.1119], ["Si", 0.3333, 0.3333, 0.1119], ["Si", 0.5, 0.6667, 0.1119], ["Si", 0.5, 0.1667, 0.1119], ["Si", 0.6667, 0.5, 0.1119], ["Si", 0.8333, 0.8333, 0.1119], ["Si", 0.6667, 1.0, 0.1119], ["Si", 0.8333, 0.3333, 0.1119], ["Si", 0.0, 0.6667, 0.1119], ["Si", 0.0, 0.1667, 0.1119], ["C", 0.1667, 0.6667, 0.1259], ["C", 0.3333, 0.0, 0.1259], ["C", 0.1667, 0.1667, 0.1259], ["C", 0.3333, 0.5, 0.1259], ["C", 0.5, 0.8333, 0.1259], ["C", 0.5, 0.3333, 0.1259], ["C", 0.6667, 0.6667, 0.1259], ["C", 0.8333, 0.0, 0.1259], ["C", 0.6667, 0.1667, 0.1259], ["C", 0.8333, 0.5, 0.1259], ["C", 0.0, 0.8333, 0.1259], ["C", 0.0, 0.3333, 0.1259], ["Si", 0.1667, 0.6667, 0.1678], ["Si", 0.3333, 0.0, 0.1678], ["Si", 0.1667, 0.1667, 0.1678], ["Si", 0.3333, 0.5, 0.1678], ["Si", 0.5, 0.8333, 0.1678], ["Si", 0.5, 0.3333, 0.1678], ["Si", 0.6667, 0.6667, 0.1678], ["Si", 0.8333, 0.0, 0.1678], ["Si", 0.6667, 0.1667, 0.1678], ["Si", 0.8333, 0.5, 0.1678], ["Si", 0.0, 0.8333, 0.1678], ["Si", 0.0, 0.3333, 0.1678], ["C", 1.0, 0.5, 0.1817], ["C", 0.1667, 0.8333, 0.1817], ["C", 0.0, 0.0, 0.1817], ["C", 0.1667, 0.3333, 0.1817], ["C", 0.3333, 0.6667, 0.1817], ["C", 0.3333, 0.1667, 0.1817], ["C", 0.5, 0.5, 0.1817], ["C", 0.6667, 0.8333, 0.1817], ["C", 0.5, 1.0, 0.1817], ["C", 0.6667, 0.3333, 0.1817], ["C", 0.8333, 0.6667, 0.1817], ["C", 0.8333, 0.1667, 0.1817], ["Si", 1.0, 0.5, 0.2237], ["Si", 0.1667, 0.8333, 0.2237], ["Si", 0.0, 0.0, 0.2237], ["Si", 0.1667, 0.3333, 0.2237], ["Si", 0.3333, 0.6667, 0.2237], ["Si", 0.3333, 0.1667, 0.2237], ["Si", 0.5, 0.5, 0.2237], ["Si", 0.6667, 0.8333, 0.2237], ["Si", 0.5, 1.0, 0.2237], ["Si", 0.6667, 0.3333, 0.2237], ["Si", 0.8333, 0.6667, 0.2237], ["Si", 0.8333, 0.1667, 0.2237], ["C", 0.1667, 0.6667, 0.2378], ["C", 0.3333, 0.0, 0.2378], ["C", 0.1667, 0.1667, 0.2378], ["C", 0.3333, 0.5, 0.2378], ["C", 0.5, 0.8333, 0.2378], ["C", 0.5, 0.3333, 0.2378], ["C", 0.6667, 0.6667, 0.2378], ["C", 0.8333, 0.0, 0.2378], ["C", 0.6667, 0.1667, 0.2378], ["C", 0.8333, 0.5, 0.2378], ["C", 0.0, 0.8333, 0.2378], ["C", 0.0, 0.3333, 0.2378], ["H", 0.1667, 0.6667, 0.2615], ["H", 0.3333, 0.0, 0.2615], ["H", 0.1667, 0.1667, 0.2615], ["H", 0.3333, 0.5, 0.2615], ["H", 0.5, 0.8333, 0.2615], ["H", 0.5, 0.3333, 0.2615], ["H", 0.6667, 0.6667, 0.2615], ["H", 0.8333, 0.0, 0.2615], ["H", 0.6667, 0.1667, 0.2615], ["H", 0.8333, 0.5, 0.2615], ["H", 0.0, 0.8333, 0.2615], ["H", 0.0, 0.3333, 0.2615], ["O", 0.1606, 0.3439, 0.9645], ["Y", 0.0148, 0.2356, 0.6744], ["O", 0.2583, 0.2418, 0.8511], ["Y", 0.3475, 0.5148, 0.8642], ["O", 0.6843, 0.8871, 0.7917], ["O", 0.2207, 0.3747, 0.9033], ["O", 0.029, 0.7372, 0.7774], ["Y", 0.0613, 0.9166, 0.6782], ["O", 0.4995, 0.0249, 0.6428], ["Y", 0.8196, 0.0294, 0.9336], ["O", 0.6542, 0.3139, 0.6449], ["O", 0.9468, 0.4243, 0.7819], ["O", 0.0527, 0.4132, 0.7071], ["O", 0.2385, 0.6414, 0.8898], ["Y", 0.6578, 0.0088, 0.6731], ["O", 0.964, 0.0631, 0.8333], ["O", 0.657, 0.8343, 0.6455], ["O", 0.3404, 0.1701, 0.9056], ["Y", 0.3411, 0.848, 0.866], ["Y", 0.3758, 0.2682, 0.8075], ["O", 0.4917, 0.485, 0.9637], ["O", 0.7933, 0.0693, 0.884], ["O", 0.8037, 0.7555, 0.8413], ["Y", 0.5326, 0.6607, 0.6788], ["O", 0.8331, 0.1227, 0.7056], ["O", 0.5061, 0.0227, 0.8927], ["Al", 0.3208, 0.1318, 0.8683], ["O", 0.2034, 0.3387, 0.6454], ["O", 0.6499, 0.0872, 0.7548], ["Y", 0.8166, 0.4688, 0.9339], ["O", 0.1675, 0.8344, 0.6474], ["O", 0.1336, 0.7198, 0.8353], ["O", 0.9386, 0.9158, 0.727], ["O", 0.506, 0.4889, 0.8308], ["O", 0.796, 0.447, 0.8427], ["O", 0.5694, 0.2802, 0.7852], ["Y", 0.7662, 0.961, 0.7441], ["Y", 0.8744, 0.6909, 0.7364], ["Y", 0.9548, 0.2366, 0.806], ["O", 0.9813, 0.4868, 0.6472], ["O", 0.5077, 0.9966, 0.9632], ["Y", 0.8542, 0.2956, 0.7363], ["O", 0.0937, 0.4044, 0.8406], ["Al", 0.1927, 0.904, 0.7704], ["O", 0.5457, 0.6147, 0.892], ["O", 0.907, 0.648, 0.8983], ["O", 0.338, 0.8778, 0.7804], ["Y", 0.0397, 0.2031, 0.8741], ["Y", 0.2476, 0.4863, 0.7346], ["O", 0.988, 0.6906, 0.6965], ["Y", 0.4273, 0.9198, 0.7297], ["Y", 0.539, 0.6574, 0.7975], ["O", 0.9959, 0.0167, 0.6456], ["Y", 0.4941, 0.1464, 0.9337], ["O", 0.5865, 0.8479, 0.7112], ["O", 0.2834, 0.6928, 0.7179], ["O", 0.7371, 0.1361, 0.8265], ["O", 0.1746, 0.1733, 0.6942], ["Y", 0.5397, 0.4076, 0.7329], ["O", 0.1612, 0.8377, 0.9614], ["O", 0.8357, 0.6821, 0.6456], ["Al", 0.3424, 0.3209, 0.6709], ["O", 0.98, 0.1817, 0.7604], ["Y", 0.7274, 0.9189, 0.8433], ["O", 0.4685, 0.7584, 0.8405], ["Y", 0.5113, 0.6516, 0.9378], ["O", 0.8388, 0.1808, 0.9637], ["O", 0.3398, 0.1608, 0.9653], ["O", 0.9391, 0.3804, 0.9029], ["O", 0.4938, 0.4833, 0.646], ["O", 0.333, 0.6522, 0.9619], ["Y", 0.037, 0.8902, 0.8308], ["O", 0.2316, 0.967, 0.7339], ["O", 0.6765, 0.8369, 0.9616], ["O", 0.3318, 0.3256, 0.7601], ["O", 0.8313, 0.1648, 0.644], ["O", 0.6549, 0.3211, 0.9643], ["Y", 0.1619, 0.632, 0.7953], ["O", 0.3228, 0.5813, 0.7796], ["Y", 0.0118, 0.5414, 0.8672], ["Y", 0.1436, 0.1211, 0.742], ["O", 0.339, 0.667, 0.6477], ["O", 0.1882, 0.9466, 0.867], ["O", 0.7674, 0.4381, 0.7292], ["O", 0.3707, 0.4598, 0.7007], ["O", 0.4914, 0.3059, 0.6893], ["Y", 0.2082, 0.2067, 0.9365], ["O", 0.1824, 0.0372, 0.7917], ["O", 0.649, 0.3511, 0.9], ["O", 0.3393, 0.1688, 0.6457], ["O", 0.0159, 0.0459, 0.9088], ["O", 0.68, 0.6118, 0.7051], ["Y", 0.0127, 0.8395, 0.9312], ["O", 0.5186, 0.0782, 0.6958], ["O", 0.9961, 0.5024, 0.9638], ["O", 0.9986, 0.0044, 0.963], ["Al", 0.4943, 0.1707, 0.6651], ["Y", 0.7715, 0.5062, 0.6752], ["Y", 0.6928, 0.5546, 0.8695], ["O", 0.8404, 0.6682, 0.9608], ["Y", 0.5517, 0.0687, 0.7974], ["O", 0.4529, 0.139, 0.8406], ["Y", 0.7698, 0.4732, 0.7954], ["Y", 0.1454, 0.495, 0.9322], ["O", 0.6781, 0.5919, 0.7701], ["Y", 0.6852, 0.2078, 0.8706], ["Y", 0.1529, 0.6416, 0.6768]]}, "definitions": "The barrier for holes is the channel's valence edge less the insulator's, and that for electrons is the insulator's conduction edge less the channel's. By our own rule, the glass's valence edge passes over one filled level for every 20 anions, which in oxides usually puts it 0.2 to 0.7 eV under the highest, and with nitrogen can put it further. Its conduction edge passes over up to as many empty levels that are spread over fewer than ten atoms.", "run_times": ["r²SCAN and HSE06 on the channel's crystal (8 atoms): 8 s on 16 vCPUs (Intel Xeon).", "melt, quench and vibrations of the glass with PET-MAD, 6 runs (100 atoms): 1,407 to 1,757 s each on 4 vCPUs (AMD EPYC).", "r²SCAN relaxation of the glass in the DFT code, 6 runs (100 atoms): 154 to 314 s each on 16 vCPUs (AMD EPYC).", "levels of the glass in the DFT code, once with HSE06 and twice with dielectric-dependent PBE0, 6 runs (100 atoms): 286 to 358 s each on 16 vCPUs (AMD EPYC, Intel Xeon).", "melt and quench of the insulator on the channel with PET-MAD, 10 runs (275 atoms): 812 to 1,615 s each on 16 vCPUs (AMD EPYC, Intel Xeon).", "r²SCAN relaxation of the stack in the DFT code, 10 runs (371 atoms): 208 to 625 s each on 16 vCPUs (AMD EPYC, Intel Xeon)."]}